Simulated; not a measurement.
{"formula": "HfNiSn", "space_group": "F-43m", "property": "point defect", "of": {"defect": "Sn vacancy"}, "method": {"name": "HSE06 supercell at one k-point, with the atoms held where r²SCAN left them after a search in PBEsol, and corrected for its size", "program": "VASP 6.6.1, with our DFT code for the band gap and the permittivities, our DFT code for the step to the valence-band top, and pydefect 0.10.1 for the correction", "known_error": "This sort of defect wasn't checked systematically, but donors' levels deeper than 0.1 eV were 0.3 eV from measured ones on average, and anion vacancies' 0.5 eV. Any check of this hybrid's levels against measurement, here or in the notes, used r²SCAN's step from the supercell's highest filled level to the valence-band top. None was repeated with the hybrid's own step, which is used here. That step is calculated in our DFT code, and is taken to be the same in VASP."}, "notes": ["The remaining notes are on the crystal's structure and ground state.", "In an intermetallic compound, boride, carbide or silicide of a transition metal, the gap in r²SCAN can be too wide as well as too narrow."], "caution": "Some of these results are doubtful; see the notes after them.", "values": {"host_band_gap_eV": 0.46, "stable_charges": [2, 1, 0], "transition_levels": [{"charges": "+2/+1", "above_valence_band_eV": null, "below_conduction_band_eV": null}, {"charges": "+1/0", "above_valence_band_eV": null, "below_conduction_band_eV": null}]}, "structure": {"cell": {"a": 6.077}, "sites": [["Hf", "4a", 0, 0, 0], ["Ni", "4c", 0.25, 0.25, 0.25], ["Sn", "4b", 0.5, 0.5, 0.5]], "relaxed_in": "r²SCAN", "starting_structure": "a calculated one from the Materials Project"}, "ground_state": {"method": "r²SCAN", "program": "our DFT code", "energy_above_hull_meV_per_atom": 0, "magnetic_order": "none"}, "notes_on_the_results": {"notes": ["Charges from +2 to −2 were calculated, in a supercell of 48 atoms whose images lie 10.5 Å apart. There, at one mean-value k-point, away from Γ, VASP relaxed 13 defect structures with PBEsol, and then, with r²SCAN, the best at each charge that the defect held. A relaxation stops, often at its first step in the second functional, once it is predicted to gain under 4 meV more in the first or 8 meV in the second, and that gain is counted. One that runs out of steps may have up to 50 meV left. The size correction (after Kumagai and Oba) uses a static permittivity of 23.", "VASP then ran HSE06 on three of the defect's structures and on the perfect cell, with the atoms held. Those are the states that were stable in r²SCAN or might become so, and the hybrid hasn't tested any other charge. The valence-band top is the perfect cell's highest level, moved by HSE06's own step from its k-point to the true top, and the gap of 0.5 eV is HSE06's by our DFT code. These values leave out spin–orbit coupling, which narrows the ground state's gap by 0.07 eV. The step from the perfect cell's highest filled level to the valence-band top is 0.33 eV, by two HSE06 runs in our DFT code on r²SCAN's structures: the perfect supercell at its one k-point, and the crystal's own cell on a k-mesh. Having only one k-point shifts that level, usually downwards through the exact exchange, and counting the step from it cancels that error.", "A carrier that is widely spread in r²SCAN isn't shown to be localised in the hybrid. In so small a cell its exchange with itself and the size correction then make its level too deep, so that isn't settled.", "As the Fermi level rises through the gap, the defect's charge goes from +2 to +1, then 0. (+2/+1) isn't settled, and came out 0.15 eV above the valence-band top and 0.31 eV below the conduction-band bottom. (+1/0) isn't settled, and came out 0.34 eV above the valence-band top and 0.13 eV below the conduction-band bottom. No negative state was found to be stable in the gap.", "Counting from the valence-band top, the study from r²SCAN's energies, in the same gap, has (+2/+1) at 0.02 eV; (+1/0) at 0.22 eV.", "At a charge of 0, its 4 nearest Ni (at first 2.63 Å away) move about 0.05 Å outwards, and its 6 nearest Hf (at first 3.04 Å away) move about 0.05 Å inwards. At a charge of +1, with one unpaired electron and 52% of the atoms' spin on six Hf, its 4 nearest Ni (at first 2.63 Å away) move by under 0.05 Å on average, and its 6 nearest Hf (at first 3.04 Å away) move by under 0.05 Å on average. At a charge of +2, its 4 nearest Ni (at first 2.63 Å away) move by under 0.05 Å on average, and its 6 nearest Hf (at first 3.04 Å away) move about 0.05 Å outwards.", "This method has missed carriers that trap themselves on low-spin Co in its oxides, so it may miss one on Ni here, and a level near a band edge may in truth be deeper. That near the valence-band top, and at so high a charge, (+2/+1) may not lie in the gap at all, given the error of the correction for the cell's size.", "In r²SCAN another spin lay about as low at a charge of 0. The hybrid wasn't run with that spin, so such a charge may be more stable than it seems here.", "The remaining notes are on the crystal's structure and ground state.", "Learned potentials relaxed some other structures of this formula and put them higher, and DFT didn't calculate them, so one may still be lower."]}, "run_times": {"this_property": ["Our DFT code, r²SCAN single point (3 atoms, 6×6×6 k-mesh): 5 s on 4 vCPUs (AMD EPYC).", "Our DFT code, HSE06 single point with band energies (3 atoms, 7×7×7 k-mesh, bands at 2 k-points): 20 s on 16 vCPUs (AMD EPYC).", "Our DFT code, r²SCAN single point with band energies (3 atoms, 7×7×7 k-mesh, bands at 4 k-points): 5 s on 4 vCPUs (AMD EPYC).", "Our DFT code, r²SCAN DFPT Γ-point phonons, permittivity and Born charges with their ground state (3 atoms, 7×7×7 k-mesh, further k-points of its own for the field's response): 38 s on 4 vCPUs (Intel Xeon Platinum 8259CL).", "pydefect, finite-size charge corrections, 17 runs: 2 to 4 s each on 4 vCPUs, summing to 41 s.", "Our DFT code, HSE06 single point of the perfect supercell for the step to the valence-band top (48 atoms, 1 k-point): 30 s on 16 vCPUs (Intel Xeon).", "Our DFT code, HSE06 single point with band edges for the step to the valence-band top (3 atoms, 392 k-points): 18 s on 16 vCPUs (Intel Xeon).", "Its runs, timed or not, include those on the perfect crystal, and the semilocal search for the defect's structures."]}}